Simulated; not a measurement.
{"formula": "SrCu4Au8", "space_group": "I4/mmm", "property": "plasma frequency and Fermi velocity", "method": {"name": "r²SCAN", "program": "The DFT code and BoltzTraP2 26.3.1", "known_error": "In our tests on 28 metals, its plasma frequencies missed the measured ones by 13% in the median and were mostly too high, most of all in the magnets Fe and FeSn, at 1.7 and 2.6 times the measured."}, "notes": ["BoltzTraP2 interpolated the bands from 1570 irreducible k-points. The sums over the Fermi surface are at 300 K, without spin–orbit coupling. The plasma frequency is Drude's, unscreened. All electrons are taken to have one mean free path λ, which isn't calculated. Correlations that make electrons heavier are left out."], "structure": {"cell": {"a": 9.142, "c": 5.291}, "sites": [["Sr", "2a", 0, 0, 0], ["Cu", "8f", 0.25, 0.25, 0.25], ["Au", "8i", 0.3412, 0, 0], ["Au", "8j", 0.2772, 0.5, 0]], "relaxed_in": "r²SCAN", "starting_structure": "a calculated one from the Alexandria database"}, "values": {"plasma_frequency_eV": 5.02, "rms_fermi_velocity_1e5_m_per_s": 7.91, "resistivity_times_mean_free_path_1e-16_ohm_m2": 16.8, "lowest_plasma_frequency_eV": 4.32, "highest_plasma_frequency_eV": 5.34, "resistivity_times_mean_free_path_along_best_axis_1e-16_ohm_m2": 15.4, "resistivity_times_mean_free_path_along_worst_axis_1e-16_ohm_m2": 20.4}, "ground_state": {"method": "r²SCAN", "program": "dft", "energy_above_hull_meV_per_atom": 5, "magnetic_order": "none"}, "notes_on_the_results": {"notes": ["The plasma frequency is 5.34 eV in the ab plane and 4.32 along c, with a root mean square of 5.02. On their own k-mesh, these sums have 0.26 states per eV and atom at the Fermi level.", "The resistivity times λ is 15.4 × 10⁻¹⁶ Ω m² in the ab plane and 20.4 along c, with a harmonic mean of 16.8."]}, "run_times": {"this_property": ["r²SCAN single point with band energies (13 atoms, 180 k-points, bands at 42 k-points): 41 s on 4 vCPUs (Intel Xeon).", "r²SCAN single point with band energies, 10 runs (13 atoms, 180 k-points): from 14 s (bands at 236 k-points) to 41 s (bands at 714 k-points) on 16 vCPUs, summing to 4.5 min.", "BoltzTraP2, band interpolation and Boltzmann transport, 5 runs (13 atoms, 5 bands): from 8 s (42 irreducible k-points) to 22 s (1,570 irreducible k-points) on 4 vCPUs (Intel Xeon), summing to 60 s.", "Together these used 80 vCPU-minutes."]}}